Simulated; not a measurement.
{"material": "amorphous Si₇₅B₂₅ oxynitride with 14% N", "family": "silicate glasses and oxynitrides", "design": {"base": "Si", "second": "B", "second_percent": 25, "third": null, "third_percent": 0, "fourth": null, "fourth_percent": 0, "nitrogen": 14}, "nominal_atomic_percent": {"B": 9.08, "N": 8.91, "O": 54.75, "Si": 27.25}, "method": "One cell of this glass, which learned potentials quenched from the melt and DFT then relaxed. One cell's values scatter about the glass's. Springs kept the hot anions from pairing. So fast a quench leaves more disorder than a real glass has, and the composition may really crystallise or unmix. VASP then calculated the cells in r²SCAN+rVV10 at one k-point, without spin. A cell counts as relaxed if no force is over 0.15 eV/Å. A learned potential proposes how the ions follow a strain or a field, and directions in which it slides are pinned. That can leave one cell's modulus a fifth too high. The moduli are Voigt's averages, an upper bound. Neighbours are counted within 1.32 times the cation's usual distance to its three nearest anions, and their means are over the cations. The mean bond length averages each kind of bond's median. The formation energy is from the elements' crystals and molecules, whose runs had their own cutoff and k-meshes, with no correction. The electrons' responses are plain r²SCAN's. The spectrum is of independent electrons on a finer mesh, with the empty bands raised by HSE06's shift. Tauc's line is fitted where α is 30,000 to 200,000 per cm, and no gap is given where it ends well below the cells' lowest transitions. The index is at 633 nm, from ε∞ in a finite field, with that spectrum's dispersion.", "check_against_measurements": {"summary": "Against measurements on dense films and bulk glasses of oxides and oxynitrides, this method's mean error, and its root-mean-square error in a change, were: density 1% low and 5% (45 cases); Young's modulus 18% low and 21% (29 cases); index 1% high and 3% (34 cases); dielectric constant κ 3% low and 37% (76 cases); Tauc gap 13% low and 23% (31 cases, and 1 with no value). Over amorphous materials of all sorts, they were 1% high and 2% for 50 bond lengths, and 1% high and 13% for 53 coordination numbers. No formation energy or thermal conductivity was compared.", "properties": {"density": {"bar": "met", "least_change_taken_as_resolved": "12%"}, "Young's modulus": {"bar": "missed, with an error in a change of 21% (23% among films), against a bar of 11% and 64% for predicting no change", "least_change_taken_as_resolved": "26%"}, "refractive index": {"bar": "missed, with an error in a change of 4.1% among films, against a bar of 3.5% and 19% for predicting no change", "least_change_taken_as_resolved": "7%"}, "dielectric constant κ": {"bar": "missed, with an error in a change of 37% (45% among films), against a bar of 15% and 90% for predicting no change", "least_change_taken_as_resolved": "45%"}, "Tauc gap": {"bar": "missed, with an error in a change of 23%, against a bar of 9% and 39% for predicting no change", "least_change_taken_as_resolved": "26%"}, "mean bond length": {"bar": "missed, with an error in a change of 2.7% among films, against a bar of 2% and 22% for predicting no change", "least_change_taken_as_resolved": "4%"}, "mean coordination number": {"bar": "missed, with an error in a change of 13% (15% among films), against a bar of 10% and 69% for predicting no change", "least_change_taken_as_resolved": "17%"}}}, "caution": "Some of these results are doubtful; see the notes after them.", "atoms_in_the_cell": {"B": 9, "N": 9, "O": 54, "Si": 27}, "density_g_per_cm3": 2.261, "youngs_modulus_gpa": 82.054, "mean_coordination": 3.611, "mean_bond_length_angstrom": 1.582, "formation_energy_ev_per_atom": -2.523, "static_dielectric_constant": 4.255, "refractive_index": 1.549, "tauc_gap_ev": 4.819, "bulk_modulus_gpa": 63.505, "shear_modulus_gpa": 31.936, "electronic_dielectric_constant": 2.364, "hse06_gap_between_levels_at_gamma_ev": 5.379, "failures": [], "structure_from_the_learned_potential": {"cubic_cell_side_angstrom": 11.068, "positions_angstrom": {"B": [[7.767, 0.69, 3.297], [6.932, 3.008, 7.462], [6.015, 3.543, 2.434], [2.702, 7.866, 6.426], [4.678, 8.112, 1.684], [10.993, 5.507, 9.43], [9.992, 9.828, 3.617], [5.416, 5.722, 1.699], [5.118, 0.037, 6.281]], "N": [[9.908, 9.998, 2.221], [4.911, 4.398, 1.978], [10.137, 9.845, 4.892], [6.037, 8.391, 4.877], [2.748, 2.541, 2.686], [2.749, 6.775, 7.112], [3.869, 0.259, 6.178], [4.591, 6.781, 1.109], [9.358, 2.896, 0.238]], "O": [[2.988, 4.003, 0.253], [3.307, 1.82, 9.888], [5.874, 8.546, 2.186], [5.317, 8.6, 7.507], [6.725, 5.929, 2.075], [10.836, 0.661, 0.29], [10.648, 3.216, 6.956], [4.106, 10.529, 8.866], [9.15, 5.408, 1.1], [8.316, 1.119, 2.13], [0.908, 2.879, 10.291], [10.178, 1.556, 9.01], [8.22, 4.027, 4.961], [6.357, 10.679, 6.393], [8.843, 6.196, 3.609], [0.757, 8.384, 9.261], [1.062, 10.824, 6.53], [6.13, 3.742, 8.281], [0.581, 5.624, 8.262], [8.21, 2.715, 7.809], [2.696, 4.233, 8.735], [0.365, 6.132, 10.574], [9.675, 0.832, 6.552], [7.843, 1.432, 4.416], [6.617, 10.139, 9.309], [9.023, 6.19, 6.258], [5.133, 5.653, 9.729], [2.639, 8.955, 5.7], [10.154, 9.731, 7.803], [3.677, 9.021, 1.756], [1.468, 8.183, 0.693], [7.111, 10.55, 3.342], [2.602, 10.497, 10.895], [9.864, 4.762, 9.531], [6.407, 2.639, 6.251], [10.721, 4.774, 4.838], [6.93, 3.153, 1.505], [1.833, 4.445, 6.305], [8.53, 7.85, 1.608], [9.704, 9.174, 10.562], [5.111, 0.187, 0.079], [6.048, 3.191, 3.734], [4.95, 8.297, 10.085], [2.175, 0.261, 4.216], [7.183, 6.163, 8.135], [1.053, 2.502, 4.875], [1.401, 10.37, 2.011], [9.425, 7.402, 8.653], [7.38, 1.299, 10.708], [7.448, 4.714, 10.361], [7.832, 8.441, 6.914], [0.228, 1.376, 2.791], [2.823, 6.825, 10.001], [7.545, 10.018, 0.664]], "Si": [[7.165, 2.83, 4.845], [6.324, 9.197, 3.55], [5.229, 9.364, 8.91], [8.971, 4.497, 10.852], [10.255, 8.743, 9.062], [6.668, 10.923, 10.729], [0.524, 3.726, 5.735], [3.416, 3.619, 1.749], [9.208, 5.312, 4.919], [2.432, 10.651, 5.666], [10.614, 2.02, 10.486], [8.946, 9.251, 0.937], [0.044, 0.139, 1.797], [2.065, 5.331, 7.633], [8.298, 6.336, 2.099], [6.422, 8.98, 6.367], [8.38, 7.027, 7.473], [8.007, 2.108, 0.894], [2.31, 9.504, 1.059], [3.761, 0.302, 10.207], [9.685, 2.08, 7.563], [10.525, 10.52, 6.408], [6.501, 5.074, 9.11], [1.366, 7.383, 10.376], [1.64, 1.693, 3.612], [4.357, 6.835, 10.471], [2.466, 3.226, 9.978]]}}, "structure_relaxed_by_dft": {"cubic_cell_side_angstrom": 11.067, "positions_angstrom": {"B": [[7.805, 0.688, 3.28], [6.934, 2.993, 7.458], [6.018, 3.532, 2.443], [2.727, 7.881, 6.472], [4.691, 8.098, 1.667], [10.982, 5.522, 9.403], [10.002, 9.79, 3.62], [5.425, 5.698, 1.68], [5.076, 0.081, 6.301]], "N": [[9.922, 9.977, 2.22], [4.914, 4.371, 1.955], [10.141, 9.814, 4.898], [5.996, 8.417, 4.866], [2.748, 2.501, 2.671], [2.798, 6.779, 7.142], [3.827, 0.341, 6.253], [4.615, 6.765, 1.095], [9.371, 2.908, 0.231]], "O": [[2.959, 4.008, 0.26], [3.313, 1.835, 9.89], [5.876, 8.55, 2.176], [5.306, 8.6, 7.509], [6.726, 5.906, 2.099], [10.832, 0.668, 0.309], [10.677, 3.194, 6.976], [4.114, 10.533, 8.866], [9.138, 5.421, 1.076], [8.369, 1.103, 2.112], [0.905, 2.871, 10.274], [10.166, 1.533, 9.012], [8.178, 4.038, 4.991], [6.309, 10.686, 6.396], [8.854, 6.173, 3.604], [0.751, 8.394, 9.241], [1.043, 10.846, 6.54], [6.124, 3.734, 8.267], [0.58, 5.643, 8.238], [8.22, 2.731, 7.807], [2.682, 4.242, 8.731], [0.356, 6.145, 10.552], [9.651, 0.837, 6.538], [7.864, 1.447, 4.388], [6.625, 10.141, 9.304], [9.034, 6.199, 6.25], [5.122, 5.656, 9.704], [2.661, 8.987, 5.766], [10.13, 9.746, 7.802], [3.676, 8.998, 1.739], [1.443, 8.206, 0.684], [7.139, 10.547, 3.322], [2.608, 10.506, 10.891], [9.854, 4.774, 9.507], [6.414, 2.576, 6.259], [10.699, 4.724, 4.837], [6.961, 3.146, 1.536], [1.833, 4.47, 6.291], [8.513, 7.849, 1.625], [9.699, 9.164, 10.563], [5.122, 0.203, 0.076], [6.026, 3.17, 3.742], [4.948, 8.301, 10.091], [2.19, 0.236, 4.233], [7.184, 6.153, 8.12], [1.089, 2.488, 4.892], [1.419, 10.386, 2.016], [9.416, 7.409, 8.64], [7.395, 1.304, 10.709], [7.434, 4.711, 10.35], [7.81, 8.441, 6.895], [0.22, 1.354, 2.832], [2.815, 6.837, 10.001], [7.547, 10.013, 0.66]], "Si": [[7.151, 2.817, 4.848], [6.339, 9.202, 3.536], [5.233, 9.363, 8.913], [8.963, 4.501, 10.831], [10.243, 8.754, 9.055], [6.678, 10.927, 10.726], [0.536, 3.709, 5.742], [3.414, 3.597, 1.745], [9.197, 5.297, 4.923], [2.436, 10.676, 5.711], [10.61, 2.016, 10.483], [8.946, 9.242, 0.945], [0.044, 0.133, 1.813], [2.072, 5.348, 7.625], [8.293, 6.327, 2.101], [6.395, 8.989, 6.356], [8.371, 7.03, 7.458], [8.029, 2.113, 0.899], [2.315, 9.509, 1.057], [3.767, 0.314, 10.204], [9.684, 2.073, 7.566], [10.509, 10.525, 6.403], [6.49, 5.07, 9.094], [1.357, 7.4, 10.366], [1.652, 1.666, 3.627], [4.352, 6.833, 10.464], [2.458, 3.234, 9.972]]}}, "notes_on_the_results": {"known_limit": "Over the 6 cells of amorphous Si₇₅B₂₅ oxynitride with 14% N, 8 of the 54 B atoms have only two neighbours. The learned potential's fast quench often leaves such atoms, so boron's coordination here, and the properties that depend on it, needn't be a real glass's."}, "run_times": ["melt and quench on the learned potential PET-MAD-S 1.6 (with VASP's single points, to correct its pressure), 6 runs (99 to 102 atoms): 5,478 to 5,913 s each on 4 vCPUs (AMD EPYC).", "r²SCAN+rVV10 relaxation in VASP, 6 runs (99 to 102 atoms): 281 to 654 s each on 16 vCPUs (AMD EPYC).", "r²SCAN response to a field in VASP, 4 runs (99 to 102 atoms): 683 to 1,473 s each on 16 vCPUs (AMD EPYC, Intel Xeon).", "r²SCAN response to a field in VASP (again, by damped steps, as the Born charges had missed their sum rule), 2 runs (99 atoms): 1,956 to 2,335 s each on 16 vCPUs (AMD EPYC).", "r²SCAN+rVV10 force constants in VASP, 4 runs (99 to 102 atoms): 426 to 691 s each on 16 vCPUs (AMD EPYC).", "r²SCAN+rVV10 elastic constants in VASP, 6 runs (99 to 102 atoms): 661 to 1,017 s each on 16 vCPUs (AMD EPYC, Intel Xeon).", "HSE06 levels in VASP, 4 runs (99 to 102 atoms): 121 to 148 s each on 16 vCPUs (AMD EPYC, Intel Xeon).", "r²SCAN optical spectrum in VASP, 4 runs (99 to 102 atoms): 309 to 714 s each on 16 vCPUs (AMD EPYC, Intel Xeon)."]}